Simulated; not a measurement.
{"formula": "B4C", "space_group": "R-3m", "property": "the elastic constants, and the bulk, shear and Young's moduli", "method": {"name": "small strains, starting from the crystal as relaxed in rev-vdW-DF2", "program": "VASP 6.6.1", "run_in": "rev-vdW-DF2", "as_run": ["VASP strained the relaxed crystal, in rev-vdW-DF2."], "in_general": "The cell is strained slightly along each independent direction, its atoms are relaxed, and the elastic constants are read from the stresses, in the ground state's own method and magnetic order. The moduli are Hill's means for a dense polycrystal at 0 K. They say how a perfect crystal gives at first, and nothing of when it yields or breaks. Our DFT code, VASP or ABINIT gives the forces and stresses, and our own scripts fit the constants to them. Outside our DFT code they also relax the atoms, and they correct VASP's stress for its cutoff.", "caveats": ["This is the ideal B₁₂(CCC) structure that was first published. Real boron carbide has mostly B₁₁C icosahedra and C–B–C chains, and a model of that is calculated apart."]}, "notes": ["VASP strained the relaxed crystal, in rev-vdW-DF2."], "values": {"bulk_modulus_in_GPa": 228, "shear_modulus_in_GPa": 175, "Young's_modulus_in_GPa": 418}, "structure": {"cell": {"a": 5.635, "c": 12.091}, "sites": [["B", "18h", 0.108, 0.892, 0.386], ["B", "18h", 0.1658, 0.8342, 0.1406], ["C", "3a", 0, 0, 0], ["C", "6c", 0, 0, 0.1102]], "relaxed_in": "rev-vdW-DF2", "starting_structure": "a calculated one from the Materials Project"}, "notes_on_the_results": {"notes": ["Elastic constants in GPa (atoms relaxed under strains of about 1%, x along a and y in the plane of a and b): C₁₁ = 499, C₁₂ = 117, C₁₃ = 75.8, C₃₃ = 521, C₄₄ = 142, C₁₄ = 17.7.", "A polycrystal, by Hill's mean: bulk modulus 228 GPa, shear modulus 175 GPa, Young's modulus 418 GPa, Poisson's ratio 0.20."]}, "run_times": {"this_calculation": ["The learned potential PET-OMat, finite-difference Hessian to precondition DFT's relaxation, 5 runs (15 atoms): 10 to 12 s each on 4 vCPUs, summing to 54 s.", "VASP, rev-vdW-DF2 relaxation in a fixed cell for the elastic constants, 5 runs (15 atoms, 175 k-points): from 39 s (2 steps) to 1.9 min (3 steps) on 32 vCPUs (AMD EPYC), summing to 6.8 min.", "Together these used 3.7 vCPU-hours."]}}